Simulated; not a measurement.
{"material": "amorphous Zr₅₂Y₄₈ oxide", "nominal_atomic_percent": {"O": 63.77, "Y": 17.39, "Zr": 18.84}, "how_its_cells_were_made": "The learned potential PET-MAD-S 1.6 cooled 6 melts of about 102 atoms (starting temperature 4000 to 4400 K) at 93 to 290 K/ps, with its pressure corrected to DFT's, to 45% of their starting temperature, and then to 300 K in a few ps. VASP, in r²SCAN+rVV10 without spin, then relaxed each glass's atoms and volume at 0 K. Springs kept the hot anions from pairing. So fast a quench leaves more disorder than a real glass has, and the composition may really crystallise or unmix.", "remarks": ["Some of these results are doubtful; see the notes after them."], "cell": "Number 4 of 5. One cell's values scatter about the glass's.", "atoms_in_the_cell": {"O": 65, "Y": 18, "Zr": 19}, "structure": {"method": "A learned potential's quench, last relaxed in r²SCAN+rVV10 by our DFT code.", "cubic_cell_side_angstrom": 11.069, "positions_angstrom": {"O": [[9.94, 7.19, 2.87], [9.85, 9.5, 1.16], [9.95, 0.74, 10.19], [2.29, 7.55, 7.7], [1.92, 3.6, 6.76], [1.87, 1.43, 8.61], [8.7, 5.35, 1.08], [0.5, 2.25, 4.98], [9.08, 9.17, 4.86], [5.63, 1.24, 4.09], [7.62, 9.25, 2.57], [10.96, 5.54, 8.44], [6.36, 3.52, 2.38], [10.37, 3.46, 10.31], [6.21, 0.05, 7.03], [5.25, 7.05, 4.4], [10.72, 1.92, 7.7], [3.51, 3.93, 3.69], [2.28, 5.26, 9.38], [1.79, 10.47, 10.05], [10.99, 6.87, 0.01], [1.31, 10.56, 6.99], [5.25, 3.66, 7.75], [6.63, 6.84, 10.97], [6.63, 6.01, 7.77], [1.96, 1.98, 2.45], [4.44, 5.89, 1.67], [9.05, 1.01, 2.05], [8.79, 6.83, 9.26], [1.6, 8.64, 2.08], [3.97, 1.52, 6.78], [0.25, 10.36, 3.9], [1.63, 5.29, 2.12], [9.65, 10.66, 7.16], [6.48, 0.63, 1.74], [1.7, 2.82, 10.9], [3.8, 9.74, 3.9], [3.48, 5.74, 6.18], [10.59, 3.48, 2.44], [0.1, 8.94, 9.3], [4.66, 5.39, 10.32], [7.2, 6.26, 2.87], [5.18, 8.81, 1.31], [6.27, 9.77, 4.77], [4.38, 2.91, 0.44], [8.2, 5.96, 5.47], [8.46, 0.59, 4.62], [3.81, 0.17, 1.78], [9.11, 4.24, 7.15], [10.66, 7.29, 6.59], [8.38, 3.29, 4.36], [0.99, 0.02, 1.24], [2.8, 0.84, 4.72], [4.02, 9.53, 6.67], [1.53, 7.63, 4.75], [4.94, 7.93, 9.16], [7.08, 1.39, 9.75], [5.88, 4.28, 5.07], [7.67, 9.18, 10.35], [2.59, 7.9, 10.56], [7.49, 2.3, 7.15], [4.46, 0.29, 9.32], [0.27, 5.23, 4.42], [7.88, 4.24, 9.81], [7.73, 8.41, 7.12]], "Y": [[4.35, 2.23, 2.49], [0.04, 9.21, 5.82], [6.42, 4.54, 0.26], [10.99, 1.97, 0.92], [8.01, 0.01, 0.14], [3.97, 3.6, 5.84], [4.33, 5.84, 8.27], [3.29, 9.47, 8.69], [8.34, 7.69, 1.13], [1.04, 3.46, 8.88], [3.05, 1.09, 10.8], [3.58, 7.9, 5.38], [2.91, 4.58, 0.38], [9.57, 2.21, 5.82], [9.16, 5.08, 3.33], [7.35, 7.75, 4.5], [8.83, 2.47, 8.97], [1.25, 5.8, 6.31]], "Zr": [[5.57, 10.13, 2.67], [0.18, 0.0, 8.72], [0.83, 6.93, 2.93], [9.14, 6.33, 7.29], [1.77, 1.46, 6.47], [1.22, 3.59, 3.46], [9.61, 5.3, 10.43], [0.7, 9.25, 0.34], [5.67, 1.55, 8.26], [5.43, 5.37, 3.36], [7.44, 1.88, 3.24], [2.13, 10.85, 2.98], [4.6, 7.35, 0.18], [9.45, 10.27, 3.1], [7.9, 10.28, 6.26], [7.05, 4.31, 6.67], [4.64, 11.02, 5.51], [7.02, 7.85, 9.05], [1.07, 7.06, 9.3]]}}, "density": {"method": "The volume that VASP's r²SCAN+rVV10 gave after the learned potential's quench.", "known_error": "It was 4% from the measured density (root mean square) in 45 oxide glasses and dense films.", "g_per_cm3": 5.35}, "thermal_conductivity": {"method": "Calculated by the harmonic theory of Allen and Feldman, in r²SCAN+rVV10 without spin, by our plane-wave PAW DFT code. That relaxed the cell's atoms again at its volume, to 0.003 eV/Å, and found its force constants by perturbation theory, at 500 eV and Γ. They were interpolated to 4×4×4 wavevectors, with the long-ranged forces of the Born charges. A mode's diffusivity sums its couplings to the others by the heat flux, and we gave that sum's delta function a Gaussian's standard deviation of 1 meV, which is four spacings of the lower half of the modes. The modes have Bose–Einstein statistics, and the structure is frozen at every temperature. Anharmonicity, the long free paths of sound waves, any electrons' heat and a film's interfaces are left out.", "known_error": "It usually reads low, and it failed its check on films. For about 55 bulk oxide glasses at room temperature, it gave a median 0.8 of the measured value, and 0.65 to 1.1 for eight in ten. About a quarter of those were measured as diffusivities, which we multiplied by our own heat capacities. For 19 oxide and nitride films the median was 0.8 too, but that range was 0.5 to 1.6, and it predicted the changes between one laboratory's films no better than assuming none. In–Zn and In–Ga–Zn oxides read 0.45 to 0.75, and no oxide of Hf or Zr could be checked. Other temperatures are nearly unchecked, and the cold values can be much lower still, as Si₃N₄'s was at 100 K.", "at_300_k_w_per_m_k": 0.973, "along_x_y_and_z_at_300_k_w_per_m_k": [0.984, 0.958, 0.976], "by_temperature_w_per_m_k": {"100 K": 0.495, "150 K": 0.691, "200 K": 0.824, "250 K": 0.913, "300 K": 0.973, "400 K": 1.04, "500 K": 1.08, "600 K": 1.1}}, "dielectric_response": {"method": "Perturbation theory in r²SCAN+rVV10 by our DFT code, on a shifted 2×2×2 mesh, with the ions' part from the harmonic modes at Γ. One soft mode can dominate that part in a cell.", "known_error": "These weren't themselves checked against measurements. In 356 oxide cells both constants were a median 2% above those of a method in VASP, whose static constant erred by about 25% against measured oxides. That one was 1.6 to 1.8 times too high for five of nine films with much La or Zr, and only 0.4 to 0.6 of the four highest measured constants, those of Nb₂O₅, SrTa₂O₆, LaLuO₃ and a bismuth borate.", "electronic_dielectric_constant": 4.34, "static_dielectric_constant": 23.7, "mean_born_charges_e": {"O": -2.53, "Y": 3.84, "Zr": 5.03}}, "notes_on_the_results": {"remarks": ["2 of the 6 melts showed Bragg peaks at first, and ended amorphous only when cooled again, faster.", "1 of the 6 melts ended with crystallites or stacked layers, and is left out."]}, "run_times": ["r²SCAN+rVV10 relaxation, perturbation theory with a field and Allen–Feldman sums in our DFT code (102 atoms): 654 s on 16 vCPUs (AMD EPYC)."]}